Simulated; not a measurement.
{"film": "amorphous In–Ga–Zn oxide (In:Ga:Zn = 2:1:2)", "defect": "one added H", "method": "Plane-wave PAW DFT in VASP 6.6.1, with the potentials In_d, Ga_d_GW, Zn, O and H, at 450 eV, in a periodic amorphous cell of about 72 metal atoms, made self-consistent at the one k-point (¼, ¼, ¼). Each run begins with a rough one in PBEsol, which in a charged cell gives a BRMIX warning, as it starts from neutral atoms. Every run is a single point at a structure that r²SCAN relaxed in our DFT code, in a cell that a learned potential had quenched. A defect's structure is a minimum from a search about one site. It needn't be the lowest there, nor its charge the stable one. The cell has one defect for about 100 O, and a uniform background cancels any charge. Its O are matched to the perfect film's by the least movement, which also names any vacant site, and a distance from the defect is from the nearest of that site and its H. r²SCAN and LAK are meta-GGAs, and HSE06 is a screened hybrid. A quadrupole coupling, as NMR sees it, is C_Q = eQV_zz/h, where V_zz is the largest principal value in size of the electric field gradient at the nucleus, with the atoms at rest and no spin. η is that tensor's asymmetry, from 0 to 1, and near 1 the sign of C_Q means little. Q is 2.85783 for ²H, −25.58 for ¹⁷O, 772 for ¹¹⁵In, 107 for ⁷¹Ga and 122 for ⁶⁷Zn, in mb (Pyykkö, Mol. Phys. 116, 1328, 2018), the last good to 8%. The cores are frozen, so their polarisation is left out. The atoms described are any H, any hydroxyl's O, the nearest metal to any H on metal and, where electrons are trapped, the nearby metal or pair of metals whose spheres gain most s electrons in r²SCAN. Beside an H, those must also match the metals that hold the electrons in our DFT code. If that leaves no O or no metal, the most changed one is added, which is that within 4 Å whose 1s level the defect moves most, up or down. In, Ga and Zn count as bonded to O within 2.65, 2.35 and 2.5 Å, and to H within 2.45, 2.2 and 2.25, and H to O within 1.3.", "film's_making": "The film is modelled by 7 cubic, periodic and stoichiometric cells of 161 atoms, with no surface and no hydrogen of their own. A learned potential cooled each from a melt, at 10 K/ps from 1,900 to 700 K, at no pressure. 1 more of this film's cells was dropped for beginning to crystallise. r²SCAN relaxed the cells to zero pressure, though a cube keeps a shear stress of about 1 GPa, and aged them: it put a vacancy (neutral, and +2) or a proton at each O, or a hydride beside each metal atom, relaxed, undid that and relaxed again, and kept any form that was over 0.04 eV lower with no O–O or metal–metal bond. A wider search can still find lower ones. A sputtered or ALD film isn't made so, and its structure may differ.", "known_errors": "Against PySCF's r²SCAN with all electrons in 11 small molecules, the gradients at In, Ga and Zn were on average 10 to 12% too small with the usual potentials, and 2 to 4% with semicore ones, which free the next s and p shells. With either they were about 4% too small at O, and 3% too large at H. In four cells of amorphous InGaZnO₄, semicore potentials raised In's by 10%, Ga's by 9% and Zn's by 4%. No value here is corrected for that. In five defects' cells with the usual potentials, a cutoff of 600 eV or four k-points moved an element's in r²SCAN by under 1% on average. No larger cell was tried, and no second code has repeated a film.", "lab_check": "Against seven measured couplings of Zn, Ga and O in crystalline oxides and hydroxides, r²SCAN's median miss was 20%, which misses our bar of 15%, LAK's 20% and HSE06's 18%. r²SCAN's were 20 to 26% too small at three Ga, 43% at the one Zn, and up to 17% too large at three O. With semicore potentials, which we tried afterwards, its median miss was 18%. We found none at In or H, or in a film.", "series": "Quadrupole couplings: added H atoms in amorphous In–Ga–Zn oxide (In:Ga:Zn = 2:1:2)", "cell": {"name": "cell 4, site 157", "atoms_with_no_defect": "In28 Ga14 Zn28 O91", "side_Å": 12.72, "film's_density_g/cm³": 6.03}, "charge": "−1", "hydrogen_is": "a hydroxyl", "atoms_within_4_Å_of_the_defect_or_described_below,_by_their_numbers_in_this_cell,_xyz_in_Å": "H 161: 0.00 0.00 0.00; O 119: 0.69 -0.71 -0.13; O 157: -0.93 1.27 0.32; Zn 50: 1.85 0.03 -1.50; Ga 29: -0.50 1.29 2.07; O 149: 0.43 -0.27 2.48; Ga 32: 2.01 -0.58 1.55; O 134: 1.38 1.93 -1.25; In 8: -0.22 -2.46 -1.22; Ga 35: -0.42 2.50 -1.10; O 73: -1.75 -1.19 -1.80; In 21: -2.74 0.24 -0.54; O 133: -2.54 -0.90 1.22; Zn 53: -1.10 -1.72 2.23; O 106: -1.84 1.62 -2.03; O 82: 3.22 -0.09 0.21; O 85: -0.60 -3.13 0.76; O 124: -1.98 0.93 3.09; O 147: 2.39 -2.44 1.64; In 14: -1.49 -0.04 -3.52; O 94: 0.40 0.71 -3.74; In 16: 2.36 -2.86 -2.55", "about_this_form": ["This form is a minimum in r²SCAN, but not in HSE06. Relaxing it in HSE06 in our DFT code led to another structure, with a move of 0.6 Å. All values here, HSE06's included, are at r²SCAN's structure.", "In r²SCAN this form's highest filled level lies over the conduction edge or within 0.3 eV of it, so in a larger cell the band may take its electrons.", "Its H is bonded as at charge +1, and metals nearby trap the two further electrons. Except in Ga-rich films with no In, such forms nearly always lie over their site's form at +1 in HSE06, even with the Fermi level at the conduction edge.", "The film doesn't go back once this defect is undone, so its changes include a lasting rearrangement."], "nuclei": [{"nucleus": "²H of atom 161", "is": "a hydroxyl's H", "neighbours_(and_how_many_O_each_metal_has)": "nearest O at 1.001 and 1.61 Å; its O has Zn at 1.94 Å (4 O), Ga at 2.14 Å (5 O), In at 2.25 Å (4 O)", "C_Q_MHz": {"r²SCAN": 0.186, "LAK": 0.183, "HSE06": 0.187}, "η": {"r²SCAN": 0.04, "LAK": 0.05, "HSE06": 0.04}}, {"nucleus": "¹⁷O of atom 119", "is": "a hydroxyl's O", "neighbours_(and_how_many_O_each_metal_has)": "Zn at 1.94 Å (4 O), Ga at 2.14 Å (5 O), In at 2.25 Å (4 O); H at 1.001 Å", "from_the_defect_Å": 1.0, "in_the_perfect_film": "Zn at 1.94 Å (4 O), In at 2.14 Å (6 O), In at 2.19 Å (6 O), Zn at 2.33 Å (4 O)", "moved_from_there_Å": 1.79, "in_the_perfect_film_in_r²SCAN": {"C_Q_MHz": 3.33, "η": 0.18}, "C_Q_MHz": {"r²SCAN": -3.75, "LAK": -4.11, "HSE06": -3.77}, "η": {"r²SCAN": 0.34, "LAK": 0.31, "HSE06": 0.33}}, {"nucleus": "¹¹⁵In of atom 16", "is": "a metal with a share of the trapped electrons", "neighbours": "O at 2.13, 2.13, 2.27, 2.48 and 2.59 Å; nearest metal Zn at 2.86 Å", "from_the_defect_Å": 4.5, "in_the_perfect_film": "O at 2.11, 2.13, 2.14, 2.23, 2.28 and 2.35 Å; nearest metal Zn at 2.81 Å", "moved_from_there_Å": 0.2, "s_electrons_gained_in_r²SCAN": 0.12, "in_the_perfect_film_in_r²SCAN": {"C_Q_MHz": 75, "η": 0.91}, "C_Q_MHz": {"r²SCAN": 191, "LAK": -207, "HSE06": -209}, "η": {"r²SCAN": 0.97, "LAK": 0.91, "HSE06": 0.96}}, {"nucleus": "¹¹⁵In of atom 8", "is": "a metal with a share of the trapped electrons", "neighbours": "O at 2.08, 2.12, 2.25 and 2.31 Å; nearest metal In at 2.93 Å", "from_the_defect_Å": 2.76, "in_the_perfect_film": "O at 2.01, 2.06, 2.19, 2.24, 2.39 and 2.48 Å; nearest metal Zn at 3.10 Å", "moved_from_there_Å": 0.89, "s_electrons_gained_in_r²SCAN": 0.11, "in_the_perfect_film_in_r²SCAN": {"C_Q_MHz": -370, "η": 0.44}, "C_Q_MHz": {"r²SCAN": 205, "LAK": 211, "HSE06": 220}, "η": {"r²SCAN": 0.82, "LAK": 0.9, "HSE06": 0.84}}], "other_atoms_within_4_Å": {"columns": "the atom (and its neighbours), its distance from the defect in Å, C_Q in MHz in the perfect film in r²SCAN, the same here in r²SCAN, LAK and HSE06, and η here in r²SCAN", "rows": ["O 157 (InGa2) 1.61 4.41 -3.56 -3.38 -3.72 0.81", "Zn 50 (4 O) 2.38 -27.1 27.6 28.2 28.3 0.84", "Ga 29 (4 O) 2.49 -15.6 -12.5 -12.6 -13.2 0.83", "O 149 (Ga2Zn2) 2.53 3.09 2.64 2.54 2.73 0.36", "Ga 32 (5 O) 2.60 -22.0 -24.5 -24.8 -25.5 0.52", "O 134 (In2GaZn) 2.68 -2.76 -2.73 -2.58 -2.85 0.50", "Ga 35 (5 O) 2.77 -8.0 7.8 7.8 8.0 0.31", "O 73 (In3) 2.78 4.63 5.29 4.91 5.55 0.18", "In 21 (6 O) 2.80 115 185 184 195 0.79", "O 133 (In2GaZn, was In3Zn) 2.96 2.09 2.49 2.28 2.66 0.76", "Zn 53 (5 O) 3.02 -18.6 -17.6 -18.0 -18.1 0.30", "O 106 (In2Ga2) 3.18 -2.58 -2.32 -2.24 -2.38 0.79", "O 82 (InGaZn2) 3.23 2.71 4.45 4.29 4.57 0.59", "O 85 (InZn3) 3.28 -2.04 -2.29 -2.10 -2.42 0.38", "O 124 (Ga2Zn) 3.78 -4.41 5.01 4.75 5.17 0.88", "O 147 (InGaZn2) 3.79 2.19 -2.21 -2.14 2.29 0.96", "In 14 (5 O) 3.82 -159 104 103 110 0.85", "O 94 (In3) 3.83 5.00 4.21 3.81 4.55 0.64"]}, "run_times": ["r²SCAN ground state, with core levels and field gradients, in VASP, 2 runs (161 to 162 atoms): 668 to 863 s each on 16 vCPUs (AMD EPYC, Intel Xeon).", "LAK ground state, with core levels and field gradients, in VASP (162 atoms): 714 s on 16 vCPUs (Intel Xeon).", "HSE06 ground state, with core levels and field gradients, in VASP (162 atoms): 3,165 s on 16 vCPUs (AMD EPYC)."]}